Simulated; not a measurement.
{"material": "Fm-3m VN(100) on I4/mcm Ta₂B(001)", "family": "joints between two conductors", "design": {"substrate": "Ta2B", "film": "VN", "fit": 1}, "method": "One abrupt interface between two stoichiometric slabs in vacuum, at 0 K, with the film strained to the substrate. Indices are on the axes of each space group's standard setting. Each crystal was relaxed beforehand in r²SCAN+rVV10 in VASP. The learned potential PET-MAD ranked its faces and endings, and with D3 chose the arrangement, and but for magnetic metals and some other magnets set the film's thinning and inner displacements and each slab's far face, which DFT holds as they are. r²SCAN+rVV10 in our DFT code (PAW, 480 eV, dipole correction) relaxed up to 6 Å on each side of the interface, and the same atoms of each slab alone, for up to three pairs of endings. The values are those of the pair with the highest work of separation less the cost of its two cuts, which is the potential's less what the bare slabs gain in DFT.", "check_against_measurements": {"summary": "The works were compared with published values for 30 pairs. The 6 pairs of solid elements, whose values rest on estimated surface energies, were 0.27 J/m² off (root mean square), but the 24 of a metal on a carbide, nitride or boride, mostly measured as liquid drops and then raised by 28% (the median by which the solid metals' calculated surface energies exceed their liquids' measured surface tensions), were 1.3 J/m² too high on average, and their differences hardly beat predicting none (1.15 against 1.26 J/m²). The work functions of 41 faces, nearly all of elements, were 0.31 eV off, and 0.11 eV too low on average. Works between other compounds, and the distance, are unchecked. About a fifth of the library was added after this comparison: most of its magnets, ordered alloys and semimetals, every crystal of over 24 atoms, and those with Pr, Nd or a noble gas.", "properties": {"work of separation": {"bar": "missed, with an error in a change of 1.18 J/m², against a bar of 0.45 and 1.44 for predicting no change", "least_change_taken_as_resolved": "1.45 J/m²"}, "contact potential": {"bar": "missed, with an error in a change of 0.41 eV, against a bar of 0.30 and 0.82 for predicting no change", "least_change_taken_as_resolved": "0.45 eV"}}}, "warnings": ["VN is taken to have no magnetic order, and so has no spin here, whether or not r²SCAN would give it a moment.", "Nothing tests how far the two crystals would react in time, or whether this interface could be grown. Other faces, endings or oxygen contents can give very different values."], "substrate": {"formula": "Ta2B", "space_group": "I4/mcm", "lattice_lengths_A": [5.768, 5.768, 4.861], "face": "(001)", "cells_in_the_ending": 1, "outer_planes_before_relaxing": "Ta₄, B₂ at 1.2 Å, Ta₄ at 2.4 Å", "on_the_relaxed_bare_face": "each element's outermost atom lies at a depth of 0.0 Å for Ta and 1.1 Å for B", "bare_work_function_eV": 5.02}, "film": {"formula": "VN", "space_group": "Fm-3m", "lattice_lengths_A": [4.099, 4.099, 4.099], "face": "(100)", "cells_in_the_ending": 1, "outer_planes_before_relaxing": "VN, VN at 2.0 Å", "on_the_relaxed_bare_face": "each element's outermost atom lies at a depth of 0.0 Å for N and 0.3 Å for V", "note": "The lattice lengths are the unstrained crystal's, and the bare levels the strained film's.", "bare_work_function_eV": 3.79}, "fit": "4 cells of VN(100) on 1 of Ta₂B(001), with [01-1] along [010], in 33.3 Å² and 78 atoms; the film is strained by −0.5% and −0.5% in the plane and +0.5% along its normal", "values": {"work_of_separation_J_per_m2": 4.17, "shortest_distance_across_A": 2.1, "contact_potential_eV": -1.23}, "standard_errors": {}, "definitions": {"work_of_separation_J_per_m2": "The energy to part the interface into two relaxed slabs, with the film still strained.", "shortest_distance_across_A": "The shortest distance between an atom of the substrate and one of the film.", "contact_potential_eV": "The film's work function less the substrate's, on the bare faces that join."}, "search": ["the learned potential PET-MAD, with D3's dispersion, relaxed 30 placings of 3 pairs of endings, and has a work of separation of 4.44 J/m² for this one", "Ta₂B ends, before relaxing and in one cell of its face, in Ta₄, B₂ at 1.2 Å, Ta₄ at 2.4 Å", "VN ends, before relaxing and in one cell of its face, in VN, VN at 2.0 Å"], "other_endings": ["in the same DFT with Ta₂B ending in B, Ta₄ at 1.2 Å, B₂ at 2.4 Å (the cut goes through a plane of B₂, and leaves it partly filled, with B), which ranks 0.81 J/m² behind: contact potential −1.44 eV and work of separation 3.33 J/m², with a bare work function of 5.23 eV for Ta₂B and V–B nearest across (its joined cell's furthest atom, of B, moved 0.96 Å)", "in the same DFT with Ta₂B ending in B₂, Ta₄ at 1.2 Å, B₂ at 2.4 Å, which ranks 1.60 J/m² behind: contact potential −1.69 eV and work of separation 2.56 J/m², with a bare work function of 5.48 eV for Ta₂B and V–B nearest across (its joined cell's furthest atom, of B, moved 0.83 Å)"], "bonding": "shortest distance across 2.10 Å (N–Ta, the film's atom first); contacts within 1.17 times their covalent radii and 0.7 Å of both atoms' shortest: N–Ta 12.0 per nm² at 2.10–2.14 Å, V–Ta 6.0 per nm² at 2.70 Å", "structure": {"cell_A": [[5.768, 0.0, 0.0], [0.0, 5.768, 0.0], [0.0, 0.0, 35.84]], "symbols": "B B Ta Ta Ta Ta B B Ta Ta Ta Ta B B Ta Ta Ta Ta B B Ta Ta Ta Ta B B Ta Ta Ta Ta V N V N V N V N V N V N V N V N V N V N V N V N V N V N V N V N V N V N V N V N V N V N V N V N", "substrate_atoms": 30, "positions_from_the_learned_potential_A": [[2.89, 2.88, 6.51], [0.0, 0.0, 6.51], [1.91, 0.98, 7.15], [3.87, 4.79, 7.15], [4.79, 1.91, 7.15], [0.98, 3.87, 7.15], [0.0, 5.77, 8.34], [2.89, 2.88, 8.34], [4.8, 3.85, 9.59], [0.97, 1.92, 9.59], [1.92, 4.8, 9.59], [3.86, 0.97, 9.59], [2.88, 2.88, 10.84], [0.0, 5.77, 10.84], [1.92, 0.96, 12.03], [3.85, 4.8, 12.03], [4.8, 1.92, 12.03], [0.96, 3.85, 12.03], [5.77, 5.77, 13.32], [2.88, 2.88, 13.33], [4.83, 3.82, 14.44], [0.93, 1.95, 14.44], [1.95, 4.83, 14.44], [3.82, 0.93, 14.44], [2.88, 2.88, 15.56], [5.77, 5.77, 15.56], [1.75, 1.13, 16.9], [4.02, 4.63, 16.9], [4.63, 1.75, 16.9], [1.13, 4.01, 16.89], [4.33, 1.44, 29.07], [0.01, 2.88, 29.33], [2.89, 2.87, 27.27], [4.34, 1.43, 27.15], [4.33, 1.44, 25.12], [2.89, 2.88, 25.12], [3.03, 2.88, 23.07], [4.33, 1.35, 23.11], [4.33, 1.57, 21.14], [2.83, 2.88, 21.02], [2.85, 2.88, 18.96], [4.36, 1.48, 19.04], [1.45, 1.44, 29.07], [2.89, 2.88, 29.33], [0.01, 2.87, 27.27], [1.45, 1.43, 27.15], [1.45, 1.44, 25.12], [0.01, 2.88, 25.12], [5.61, 2.89, 23.09], [1.44, 1.54, 23.11], [1.44, 1.32, 21.13], [0.05, 2.89, 21.04], [0.02, 2.89, 18.99], [1.46, 1.4, 19.03], [4.33, 4.32, 29.07], [0.01, 5.77, 29.33], [2.89, 5.76, 27.27], [4.34, 4.32, 27.15], [4.33, 4.32, 25.12], [2.89, 5.76, 25.12], [2.73, 0.01, 23.08], [4.32, 4.43, 23.11], [4.32, 4.22, 21.13], [2.94, 0.01, 21.04], [2.94, 0.04, 18.99], [4.3, 4.33, 19.03], [1.45, 4.32, 29.07], [2.89, 5.77, 29.33], [0.01, 5.76, 27.27], [1.45, 4.32, 27.15], [1.45, 4.32, 25.12], [0.01, 5.76, 25.12], [0.15, 0.0, 23.07], [1.44, 4.23, 23.1], [1.45, 4.44, 21.12], [5.71, 5.77, 21.02], [5.76, 5.75, 18.96], [1.43, 4.32, 19.03]], "relaxed_positions_A": [[2.89, 2.88, 6.51], [0.0, 0.0, 6.51], [1.91, 0.98, 7.15], [3.87, 4.79, 7.15], [4.79, 1.91, 7.15], [0.98, 3.87, 7.15], [0.0, 5.77, 8.34], [2.89, 2.88, 8.34], [4.8, 3.85, 9.59], [0.97, 1.92, 9.59], [1.92, 4.8, 9.59], [3.86, 0.97, 9.59], [2.88, 2.88, 10.84], [0.0, 5.77, 10.84], [1.93, 0.95, 12.01], [3.84, 4.82, 12.01], [4.82, 1.93, 12.01], [0.96, 3.84, 12.01], [5.77, 5.77, 13.22], [2.89, 2.88, 13.23], [4.81, 3.85, 14.42], [0.96, 1.93, 14.44], [1.93, 4.81, 14.44], [3.85, 0.96, 14.42], [2.89, 2.89, 15.67], [5.77, 5.77, 15.68], [1.86, 1.03, 16.87], [3.93, 4.74, 16.9], [4.72, 1.86, 16.9], [1.02, 3.91, 16.87], [4.34, 1.64, 29.15], [0.01, 3.08, 29.4], [2.89, 3.07, 27.35], [4.34, 1.63, 27.23], [4.34, 1.64, 25.19], [2.89, 3.08, 25.19], [2.96, 3.01, 23.23], [4.36, 1.6, 23.12], [4.33, 1.66, 21.04], [2.88, 3.09, 21.09], [2.9, 2.95, 19.12], [4.5, 1.68, 18.98], [1.45, 1.64, 29.15], [2.9, 3.08, 29.4], [0.01, 3.07, 27.35], [1.45, 1.63, 27.23], [1.45, 1.64, 25.19], [0.01, 3.08, 25.19], [5.73, 3.17, 23.23], [1.41, 1.68, 23.11], [1.5, 1.6, 20.95], [0.02, 3.06, 21.15], [-0.17, 3.26, 19.2], [1.45, 1.54, 18.91], [4.34, 4.52, 29.15], [0.01, 5.96, 29.4], [2.89, 5.96, 27.35], [4.34, 4.52, 27.23], [4.34, 4.52, 25.19], [2.89, 5.96, 25.19], [2.79, 0.27, 23.23], [4.3, 4.56, 23.12], [4.33, 4.54, 21.03], [2.87, 0.17, 21.15], [3.06, 0.38, 19.2], [4.16, 4.57, 18.98], [1.45, 4.52, 29.15], [2.9, 5.96, 29.4], [0.01, 5.96, 27.35], [1.45, 4.52, 27.23], [1.45, 4.52, 25.19], [0.01, 5.96, 25.19], [0.08, 0.14, 23.24], [1.49, 4.49, 23.11], [1.4, 4.48, 20.94], [5.78, 5.97, 21.09], [5.77, 5.84, 19.12], [1.45, 4.42, 18.9]], "largest_force_eV_per_A": 0.082}, "run_times": ["structure search with the learned potential PET-MAD and D3 (78 atoms): 183 s on 16 vCPUs (AMD EPYC).", "r²SCAN+rVV10 relaxation of a slab in our DFT code, 7 runs (30 to 78 atoms): 54 to 480 s each on 16 vCPUs (AMD EPYC, Intel Xeon).", "r²SCAN+rVV10 single point of a slab in our DFT code, 7 runs (30 to 78 atoms): 16 to 142 s each on 16 vCPUs (AMD EPYC, Intel Xeon)."]}